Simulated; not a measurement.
{"material": "amorphous Ca₈₀Al₂₀", "nominal_atomic_percent": {"Al": 20.0, "Ca": 80.0}, "how_its_cells_were_made": "The learned potential PET-MAD-S 1.6 cooled 6 melts of about 100 atoms (starting temperature 1400 to 1600 K) at 15 to 18 K/ps, with its pressure corrected to DFT's, to 45% of their starting temperature, and then to 300 K in a few ps. VASP, in r²SCAN at one k-point, without spin, then relaxed each glass's atoms and volume at 0 K. So fast a quench leaves more disorder than a real glass has, and the composition may really crystallise or unmix.", "cell": "Number 2 of 6. One cell's values scatter about the glass's.", "atoms_in_the_cell": {"Al": 20, "Ca": 80}, "structure": {"method": "A learned potential's quench, relaxed in r²SCAN by VASP.", "cubic_cell_side_angstrom": 15.449, "positions_angstrom": {"Al": [[8.92, 8.2, 8.45], [1.86, 4.68, 12.73], [0.65, 15.15, 7.43], [8.18, 3.42, 3.33], [15.4, 6.59, 11.86], [14.66, 4.42, 13.65], [5.77, 14.33, 4.56], [12.15, 12.37, 6.61], [3.22, 5.57, 14.85], [10.76, 3.03, 4.07], [12.98, 6.44, 13.03], [1.48, 0.77, 9.83], [7.79, 4.85, 1.06], [6.81, 7.05, 2.57], [6.83, 2.29, 1.26], [13.85, 10.6, 5.1], [2.8, 3.1, 10.25], [5.93, 9.65, 2.22], [14.34, 1.05, 5.75], [13.46, 14.59, 7.47]], "Ca": [[10.56, 5.86, 6.69], [4.49, 0.15, 1.85], [5.94, 10.81, 14.52], [13.94, 9.5, 12.75], [13.8, 13.16, 13.72], [3.02, 9.49, 7.59], [10.1, 2.5, 0.9], [11.92, 9.27, 7.23], [10.51, 14.49, 8.62], [10.03, 11.35, 13.5], [7.42, 12.47, 2.21], [8.38, 0.31, 3.28], [5.51, 2.09, 4.62], [11.4, 15.36, 5.15], [10.0, 6.02, 2.9], [13.1, 7.95, 3.61], [3.18, 5.0, 6.14], [4.08, 10.9, 11.09], [5.15, 11.36, 5.0], [13.55, 4.29, 4.96], [10.98, 8.23, 11.15], [2.55, 14.05, 4.84], [1.45, 2.11, 4.07], [7.33, 8.76, 11.52], [8.8, 9.16, 1.23], [11.28, 14.03, 1.03], [0.02, 11.95, 7.38], [1.04, 6.0, 3.13], [7.23, 13.23, 11.24], [14.36, 13.62, 4.35], [3.34, 8.33, 1.09], [4.67, 4.65, 2.16], [13.32, 6.17, 9.42], [3.4, 13.31, 8.35], [15.35, 7.52, 6.55], [12.95, 12.05, 10.05], [4.47, 7.92, 4.52], [9.67, 11.14, 9.3], [4.71, 0.69, 10.95], [4.45, 2.59, 14.52], [13.81, 0.22, 10.45], [1.09, 3.35, 0.47], [11.61, 3.62, 12.02], [13.44, 1.52, 2.66], [3.63, 11.98, 1.8], [6.7, 14.87, 7.59], [7.46, 15.1, 14.77], [8.81, 12.7, 5.75], [13.02, 4.93, 0.87], [6.19, 6.92, 14.84], [1.35, 10.1, 4.16], [0.45, 9.33, 10.1], [1.05, 13.25, 11.09], [3.02, 7.84, 12.68], [8.78, 5.38, 10.03], [5.69, 3.53, 8.56], [12.14, 8.66, 0.07], [13.44, 1.49, 14.38], [8.22, 8.94, 5.1], [1.6, 10.99, 14.16], [7.89, 3.27, 13.62], [5.79, 7.26, 8.45], [6.53, 10.77, 8.22], [5.01, 4.93, 11.76], [2.1, 6.07, 9.56], [3.37, 1.23, 7.38], [8.74, 2.41, 6.45], [0.2, 7.16, 15.0], [0.41, 3.07, 7.61], [14.55, 11.08, 1.52], [9.88, 6.24, 14.19], [3.85, 13.93, 13.83], [7.01, 5.47, 5.39], [8.46, 1.65, 10.32], [15.14, 3.51, 10.85], [11.23, 11.23, 3.54], [1.35, 1.23, 12.87], [0.78, 14.69, 0.91], [10.63, 15.1, 12.59], [12.12, 2.42, 7.97]]}}, "density": {"method": "The volume that VASP's r²SCAN gave after the learned potential's quench.", "known_error": "Against 31 measured amorphous metals it was 3% high on average, and its root-mean-square error in a change was 9%.", "g_per_cm3": 1.69}, "resistivity": {"method": "Calculated by the Kubo–Greenwood formula, in r²SCAN without spin, by our plane-wave PAW DFT code, at 500 eV on a shifted 3×3×3 mesh. The formula's delta function is broadened to a half-width of 0.1 eV at 1/e of its height. The conductivity is averaged over the axes. The structure is VASP's relaxed one, with no thermal motion, so the temperature enters only by the Fermi function. Spin–orbit coupling, localisation beyond the cell, and a real sample's impurities, voids and surfaces are left out.", "known_error": "It narrowly missed our bar on 93 measured amorphous metals with under 40% of Mn, Fe and Co. It was about 10% low on average, and the root-mean-square error of the logarithm was 26% (32% among films), against 53% for one constant. By a split made afterwards, the 71 that are based on transition metals give 21% against 28%, with 83% of clearly different pairs in the right order, where our bar is 85%. All ten that measure over 300 µΩ cm came out at 0.4 to 0.7 of that. Only one of the 93 held nitrogen, and none was a boride or phosphide of an early transition metal.", "cautions": ["Some of these results are doubtful; see the notes after them."], "at_300_k_microohm_cm": 122.0, "at_other_broadenings_microohm_cm": {"0.05 eV": 113.0, "0.2 eV": 131.0, "0.4 eV": 159.0}, "notes_on_the_results": {"cautions": ["In this cell, the program found no broadening at which the conductivity is level at 300 K.", "Among the checked alloys that were calculated at 100 to 200 µΩ cm, one constant did as well as this method (22%), so a small difference from another such alloy may not be real."]}}, "density_of_states": {"method": "Our sums over the same levels, in r²SCAN without spin, by our plane-wave PAW DFT code, each broadened by exp(−x²/s²) with s = 0.15 eV, and counting both spins.", "known_error": "It wasn't checked against measurements. A measured Sommerfeld coefficient is larger than the bare one, by the electrons' coupling to vibrations and spins.", "at_the_fermi_level_per_ev_and_atom": 0.91}, "run_times": ["r²SCAN ground state and Kubo–Greenwood sums in our DFT code (100 atoms): 523 s on 16 vCPUs (AMD EPYC)."]}